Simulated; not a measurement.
{"formula": "Ba2CaZn3F12", "space_group": "R-3m", "property": "band gap under pressure", "method": {"name": "r²SCAN, from cells of slightly less and more volume with the shape and atoms relaxed, at 0 K", "program": "dft", "known_error": "In our tests of r²SCAN on nine mostly stiff crystals without moments, the gap's dE/d ln V was on average 1.0 eV from the measured one and its dE/dP 7 meV per GPa, though a soft crystal's error per GPa can be many times that."}, "notes": ["The remaining notes are on the crystal's structure and ground state.", "The gap of a halide in r²SCAN is typically 25 to 35% too narrow, by our tests."], "caution": "Some of these results are doubtful; see the notes after them.", "values": {"gap_slope_with_pressure_meV_per_GPa": 56.1, "gap_slope_with_log_volume_eV": -4.02, "least_direct_gap_slope_with_log_volume_eV": -4.02, "hydrostatic_bulk_modulus_GPa": 71.7}, "structure": {"cell": {"a": 7.255, "c": 16.894}, "sites": [["Ba", "6c", 0, 0, 0.3879], ["Ca", "3a", 0, 0, 0], ["Zn", "9d", 0.5, 0, 0.5], ["F", "18h", 0.1376, 0.8624, 0.1401], ["F", "18h", 0.1484, 0.8516, 0.7132]], "relaxed_in": "r²SCAN", "starting_structure": "a calculated one from the Alexandria database"}, "ground_state": {"method": "r²SCAN", "program": "dft", "energy_above_hull_meV_per_atom": 100, "band_gap_eV": 5.1, "magnetic_order": "none"}, "notes_on_the_results": {"notes": ["With 2% less and more volume (steps of 0.02 in ln V), and the shape and atoms relaxed, the pressure changes by +1.52 and −1.35 GPa, which is a bulk modulus of 71.7 GPa. Each 1% of volume changes a by 0.32% and c by 0.37%.", "The r²SCAN gap changes by +79 meV when squeezed and by −82 meV when stretched, so dE/d ln V is −4.02 eV and dE/dP is 56.1 meV per GPa.", "The gap stays direct, so the least direct gap has nearly the same slope.", "Its elastic constants didn't settle whether the structure is mechanically stable, and these results are for it with its symmetry kept."]}, "run_times": {"this_property": ["r²SCAN relaxation in a fixed cell, 5 runs (18 atoms, 175 k-points): from 6 s (1 step) to 21 s (4 steps) on 16 vCPUs (Intel Xeon), summing to 62 s.", "r²SCAN single point with band energies, 3 runs (18 atoms, 50 k-points): from 8 s to 20 s (both of those: bands at 13 k-points) on 4 vCPUs, summing to 38 s.", "Together these used 19 vCPU-minutes."]}}